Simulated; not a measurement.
{"formula": "ZrTaSb", "space_group": "I4/mmm", "property": "relaxed structure and formation energy", "method": {"name": "r²SCAN", "program": "dft", "known_error": "On compounds other than oxides and halides in our tests, it missed measured formation enthalpies by 0.06 eV per atom and volumes by 1.6% on average. Its competing phases and elements may have used any of our builds. Put on one zero, their energies agreed within 0.13 meV per atom in nine of ten, but about one magnetic run in fifty ended in another state."}, "notes": ["A learned potential took the relaxation's first steps, and DFT finished it. No distortion of lower symmetry was looked for, except any that an order of spins or orbitals brings, so the crystal may be unstable against one.", "The values with spin–orbit coupling rest on a further run, with no atom moved. All the others leave it out.", "The hull is built from a list of measured and predicted phases of these elements, in the same method. Most of those were relaxed by a learned potential and then loosely by DFT, which in a few left the potential's cell as it was.", "In our tests the cohesive energies of 22 transition metals missed by 0.4 eV per atom on average, and a compound carries its elements' errors in proportion.", "The states at the Fermi level are averaged over about 0.1 eV.", "The formation energy is relative to ω-Zr (lower in r²SCAN than its usual form), bcc Ta and rhombohedral Sb.", "Our list of phases has no other structure of this formula, so none was compared."], "values": {"formation_energy_eV_per_atom": -0.543, "energy_above_hull_meV_per_atom": 13, "cohesive_energy_eV_per_atom": 5.94, "band_gap_eV": 0.0, "states_at_fermi_level_per_eV_per_atom": 0.45, "unenhanced_sommerfeld_coefficient_mJ_per_K2_per_mol_of_atoms": 1.06, "density_g_per_cm3": 10.35, "volume_Å3_per_atom": 21.07, "magnetic_order": "none", "formation_energy_with_spin_orbit_eV_per_atom": -0.548, "band_gap_with_spin_orbit_eV": 0.0, "states_at_fermi_level_with_spin_orbit_per_eV_per_atom": 0.44, "dimensions_of_bonding": 3, "is_polar": false, "nearest_neighbours_Å": {"Ta–Ta": 2.91, "Ta–Sb": 2.92, "Zr–Sb": 2.94}, "neighbours": {"Zr": "5 Sb at 2.94 Å and 4 Ta at 3.20 Å", "Ta": "4 Ta at 2.91 Å, 4 Sb at 2.92 Å and 4 Zr at 3.20 Å [cuboctahedron]", "Sb": "4 Ta at 2.92 Å and 5 Zr at 2.94 Å"}, "shortest_distances_of_other_pairs_Å": {"Zr–Zr": 3.87}, "lowest_mixture_of_other_formulas": [{"formula": "Ta7Sb", "space_group": "F4_132", "share_of_atoms": 0.381, "formation_energy_eV_per_atom": -0.125, "structure_is_from": "our own calculations"}, {"formula": "ZrSb", "space_group": "Cmcm", "share_of_atoms": 0.349, "formation_energy_eV_per_atom": -0.814, "structure_is_from": "the Materials Project"}, {"formula": "Zr10Sb7", "space_group": "P-31m", "share_of_atoms": 0.27, "formation_energy_eV_per_atom": -0.831, "structure_is_from": "our own calculations"}], "energy_above_that_mixture_meV_per_atom": 13}, "structure": {"cell": {"a": 4.115, "c": 14.929}, "sites": [["Zr", "4e", 0, 0, 0.1646], ["Ta", "4c", 0, 0.5, 0], ["Sb", "4e", 0, 0, 0.3613]], "relaxed_in": "r²SCAN", "before_relaxation": {"source": "a calculated one, made by putting other elements into a structure from the Materials Project or the Crystallography Open Database and relaxing it with the learned potential PET-OMat", "space_group": "I4/mmm", "cell": {"a": 4.117, "c": 15.025}, "sites": [["Zr", "4e", 0, 0, 0.1663], ["Ta", "4c", 0, 0.5, 0], ["Sb", "4e", 0, 0, 0.3621]]}}, "notes_on_the_results": {"notes": ["No lower state came from starting with parallel or opposed spins."]}, "run_times": {"relaxation_and_ground_state": ["r²SCAN single point, 12 runs: from 3 s (6 atoms, 243 k-points, light settings) to 27 s (12 atoms, 144 k-points, spin-polarised, light settings) on 4 vCPUs, summing to 2.3 min.", "r²SCAN relaxation (6 atoms, 400 k-points, 6 steps): 9 s on 4 vCPUs (Intel Xeon 6975P-C).", "r²SCAN single point with band energies (6 atoms, 400 k-points, bands at 172 k-points): 21 s on 4 vCPUs (Intel Xeon Platinum 8488C).", "r²SCAN single point with density of states (6 atoms, 147 k-points, 1,176-point k-mesh for the density of states): 10 s on 4 vCPUs (Intel Xeon Platinum 8488C).", "r²SCAN+SOC single point with density of states (6 atoms, 147 k-points, 1,176-point k-mesh for the density of states): 25 s on 4 vCPUs (Intel Xeon 6975P-C).", "Together these used 14 vCPU-minutes."]}}